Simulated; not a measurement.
{"material": "amorphous SiO₂/largely crystalline HfO₂ with an oxide layer of 75% Te and 25% Zr", "family": "dipole layers between amorphous silica and largely crystalline hafnia", "design": {"dopant": "Te", "codopant": "Zr", "share": 25}, "added_cations_1e14_per_cm2": {"Te": 5.44, "Zr": 1.81}, "method": "Learned potentials made this structure. NEP89 quenched the two films, and PET-MAD relaxed them, and then, with every mass set to 25 u, melted the middle of the stack at 5000 K, held it at 3200 K for 4.5 ps, cooled it to 1400 K in 9 ps and then to 100 K, and relaxed it. r²SCAN at 500 eV (PAW, Γ point, dipole correction) then relaxed it for up to 12 steps, towards 0.12 eV/Å. Atoms tagged 0 stayed where the potentials put them, and those tagged 2 moved as one body. The undoped stacks' and crystalline oxides' values were calculated beforehand in the DFT code, with the same PAW files. A threshold shift is the vacuum step of a blank, which is the same stack with a layer of HfO₂, less this stack's.", "check_against_measurements": "This method missed its check: for six elements, differences between mean shifts were 0.32 V off, where 0.25 was allowed and predicting no change gives 0.44. That supports a large change's direction, and not its size. The other quantities are unchecked. No measured shift was compared for Te. No measured shift was compared for Zr.", "limits": "There is no silicon channel, gate metal or fixed charge, and the layer was put at the interface by hand. The potentials have no explicit long-range electrostatics. PET-MAD's energies favour large dipoles more than r²SCAN's do, so it probably exaggerates differences between layers. The slab's free faces can set its gap. The melt's height is fixed by an assumed volume for each oxide, which the added thickness mostly repeats.", "note": "This is one small glass. Its step scatters from glass to glass by 0.6 to 1.2 V, depending on the layer, so only the mean of many is a prediction. A state's shares are as the DFT code divides it among the atoms, and another division would give other shares.", "zero_of_the_shifts": "The blank only adds HfO₂ to HfO₂, which should shift nothing, yet its vacuum step lies 0.26 ± 0.05 V from that of the stack with no layer, for an unknown cause. So the zero of these shifts is unsure by about that much, and those from the blank were mostly more negative than the measured ones.", "threshold_shift_of_all_cells_V": {"mean": -0.697, "standard_error": 0.067, "cells": 126, "mean_from_the_stack_with_no_layer": -0.439}, "r2SCAN": {"vacuum_step_hafnia_less_silica_eV": -1.246, "slab_gap_eV": 3.87, "highest_filled_state_shares": {"Si": 0.0, "O": 0.92, "Hf": 0.03, "Te": 0.04, "Zr": 0.01}, "lowest_empty_state_shares": {"Si": 0.0, "O": 0.44, "Hf": 0.05, "Te": 0.48, "Zr": 0.03}, "threshold_shift_V": -0.234, "largest_force_left_eV_per_angstrom": 0.282, "dopants": {"Te": {"effective_coordination_number": 3.22, "oxygen_bond_angstrom": 1.908, "share_of_its_oxygens_on_Si": 0.21, "share_of_its_oxygens_on_Hf": 0.37}, "Zr": {"effective_coordination_number": 5.23, "oxygen_bond_angstrom": 2.053, "share_of_its_oxygens_on_Si": 0.18, "share_of_its_oxygens_on_Hf": 0.36}}, "Si_O_Si_bridges": 45, "oxygens_on_one_Si": 6, "O_O_bonds": 0}, "structure_from_the_learned_potentials": {"cell_angstrom": [10.5, 10.5, 30.0], "elements": "Si O Si O O O O O O Si O O Si O O O Si O O O Si O O O Si O O O O O Si O Si Si Si Si Si Si O O O O O Si Si O O O Si O O Si O Si Si O O Si O Si O O O O Si O O O O O Si O O Hf O O O O O O O O Hf Hf O Hf O O Hf O O O O O O O O O Hf Hf Hf Hf Hf Hf Hf O Hf O O O O O Hf Hf Hf Hf O O O Hf O O O Hf O O O Hf O O O O O Hf Hf O O O O Hf O Hf O O O O O Te O O O Zr O O Te O Te O O O Te O O Te Te O Zr O", "tags": "001010011000010001111111000001010000111000110110110101100110010001101110211221221112112121212112221212111221111211212211222211222212122112121221111111111111111111111111", "positions_angstrom": [[4.132, 8.754, 5.992], [2.688, 8.373, 5.291], [9.344, 10.196, 12.702], [7.721, 10.191, 6.354], [8.806, 8.834, 11.983], [3.812, 10.216, 6.6], [1.936, 1.716, 6.111], [4.029, 2.791, 10.29], [2.909, 8.957, 12.522], [5.612, 3.394, 6.704], [0.353, 2.418, 8.201], [10.269, 0.332, 6.707], [8.254, 7.881, 8.528], [9.478, 2.997, 10.355], [8.756, 3.938, 7.963], [3.432, 5.638, 8.411], [9.342, 2.672, 8.794], [1.494, 2.386, 10.546], [2.116, 6.572, 12.187], [6.566, 2.28, 10.6], [3.296, 7.605, 11.745], [4.775, 7.021, 12.026], [4.584, 1.283, 17.4], [1.272, 6.15, 9.777], [0.407, 1.832, 6.662], [3.043, 1.366, 8.38], [9.001, 9.326, 8.511], [4.945, 4.82, 6.281], [0.233, 7.231, 5.612], [9.93, 6.609, 11.65], [9.237, 6.753, 6.05], [3.253, 7.814, 10.117], [8.638, 3.799, 6.336], [2.546, 6.866, 9.036], [3.883, 5.871, 6.856], [1.753, 7.31, 6.138], [0.873, 5.994, 11.328], [4.44, 1.336, 14.087], [2.816, 0.342, 10.821], [9.83, 2.774, 5.835], [2.514, 5.866, 5.96], [5.71, 3.415, 8.308], [3.546, 6.472, 15.107], [0.267, 3.008, 11.349], [7.04, 8.724, 6.134], [5.704, 4.783, 10.783], [8.206, 0.769, 12.114], [8.46, 1.379, 8.316], [5.518, 3.349, 9.957], [2.996, 0.872, 13.39], [4.424, 7.41, 6.88], [8.506, 7.344, 11.508], [5.634, 8.903, 5.33], [5.857, 5.787, 12.071], [7.029, 1.916, 12.136], [9.16, 6.843, 7.673], [8.917, 5.226, 5.623], [2.856, 1.72, 9.961], [7.976, 7.336, 9.983], [3.354, 1.25, 6.812], [6.888, 8.104, 7.656], [0.723, 4.477, 11.81], [7.098, 3.296, 6.039], [4.581, 2.198, 6.3], [8.854, 0.055, 7.466], [8.467, 2.094, 14.97], [5.641, 1.555, 12.97], [1.863, 7.658, 7.757], [7.33, 6.493, 12.25], [5.528, 5.058, 13.512], [2.222, 10.417, 12.291], [8.114, 7.74, 5.388], [9.212, 1.554, 24.655], [6.984, 1.567, 19.178], [8.102, 5.188, 20.885], [6.403, 1.551, 24.705], [9.212, 5.056, 24.653], [0.206, 8.411, 20.672], [1.473, 3.303, 22.894], [3.968, 8.552, 24.656], [5.633, 3.425, 18.755], [0.22, 5.104, 20.751], [1.706, 8.622, 19.27], [0.007, 10.301, 24.282], [8.142, 3.269, 19.189], [4.352, 3.287, 20.578], [3.963, 1.559, 24.651], [5.837, 6.828, 18.998], [7.84, 1.553, 23.182], [5.376, 4.722, 16.432], [4.004, 6.802, 22.696], [2.956, 10.241, 19.134], [9.218, 8.554, 24.656], [5.43, 5.021, 20.714], [2.885, 4.968, 20.969], [3.96, 5.056, 24.657], [6.402, 5.052, 24.707], [3.998, 3.31, 22.696], [6.925, 5.007, 19.146], [5.257, 6.803, 24.282], [6.9, 8.579, 19.462], [2.591, 5.054, 23.18], [9.575, 3.285, 20.585], [9.56, 6.78, 20.627], [4.308, 6.781, 20.546], [6.723, 3.303, 22.893], [0.01, 6.803, 24.278], [10.303, 2.385, 12.786], [9.769, 0.042, 16.883], [8.165, 1.538, 21.041], [0.167, 1.575, 20.883], [9.249, 3.302, 22.699], [1.699, 4.944, 19.262], [1.607, 1.508, 19.364], [7.84, 5.053, 23.182], [4.28, 10.286, 20.606], [9.252, 10.301, 22.698], [1.153, 5.054, 24.704], [8.429, 7.257, 18.964], [9.532, 10.323, 20.618], [1.152, 1.552, 24.709], [6.409, 8.554, 24.708], [6.726, 10.302, 22.89], [5.252, 3.303, 24.28], [2.358, 4.462, 16.992], [5.424, 8.538, 20.872], [6.728, 6.804, 22.896], [5.26, 10.301, 24.28], [1.476, 10.303, 22.894], [4.002, 10.3, 22.699], [0.472, 10.326, 19.196], [9.252, 6.804, 22.696], [0.544, 10.342, 12.372], [2.595, 8.554, 23.182], [2.589, 1.554, 23.183], [2.905, 1.561, 21.024], [3.078, 3.246, 18.986], [1.479, 6.805, 22.888], [0.268, 6.475, 18.591], [0.003, 3.302, 24.282], [0.419, 3.275, 15.26], [7.844, 8.553, 23.183], [1.159, 8.552, 24.705], [2.906, 8.548, 21.038], [8.137, 8.522, 21.105], [4.073, 2.591, 15.06], [1.762, 1.328, 17.255], [5.332, 6.119, 15.159], [8.25, 5.304, 17.368], [1.491, 8.856, 17.189], [0.515, 3.271, 19.062], [4.168, 3.175, 17.039], [8.113, 10.277, 19.199], [0.21, 5.997, 15.822], [1.037, 10.43, 16.234], [2.834, 6.79, 19.116], [9.19, 3.471, 14.0], [5.093, 0.126, 15.009], [6.71, 9.335, 16.665], [7.676, 3.285, 12.719], [9.421, 6.754, 17.198], [9.107, 10.041, 14.272], [5.436, 1.539, 20.603], [1.579, 4.782, 15.283], [4.901, 9.981, 16.904], [7.199, 1.495, 17.232], [8.074, 0.334, 15.925], [5.594, 10.084, 18.891]]}, "structure_after_r2SCAN": {"cell_angstrom": [10.5, 10.5, 30.0], "elements": "Si O Si O O O O O O Si O O Si O O O Si O O O Si O O O Si O O O O O Si O Si Si Si Si Si Si O O O O O Si Si O O O Si O O Si O Si Si O O Si O Si O O O O Si O O O O O Si O O Hf O O O O O O O O Hf Hf O Hf O O Hf O O O O O O O O O Hf Hf Hf Hf Hf Hf Hf O Hf O O O O O Hf Hf Hf Hf O O O Hf O O O Hf O O O Hf O O O O O Hf Hf O O O O Hf O Hf O O O O O Te O O O Zr O O Te O Te O O O Te O O Te Te O Zr O", "tags": "001010011000010001111111000001010000111000110110110101100110010001101110211221221112112121212112221212111221111211212211222211222212122112121221111111111111111111111111", "positions_angstrom": [[4.132, 8.754, 5.992], [2.688, 8.373, 5.291], [9.609, 10.077, 12.474], [7.721, 10.191, 6.354], [9.045, 8.7, 11.809], [3.812, 10.216, 6.6], [1.936, 1.716, 6.111], [4.12, 2.733, 10.316], [3.071, 8.904, 12.515], [5.612, 3.394, 6.704], [0.353, 2.418, 8.201], [10.269, 0.332, 6.707], [8.254, 7.881, 8.528], [9.563, 2.996, 10.348], [8.756, 3.938, 7.963], [3.432, 5.638, 8.411], [9.342, 2.672, 8.794], [1.566, 2.189, 10.532], [2.062, 6.606, 12.185], [6.672, 2.211, 10.579], [3.327, 7.526, 11.74], [4.755, 6.846, 12.036], [5.508, 0.924, 17.178], [1.26, 6.172, 9.767], [0.407, 1.832, 6.662], [3.043, 1.366, 8.38], [9.001, 9.326, 8.511], [4.945, 4.82, 6.281], [0.233, 7.231, 5.612], [9.871, 6.302, 11.63], [9.237, 6.753, 6.05], [3.294, 7.773, 10.12], [8.638, 3.799, 6.336], [2.546, 6.866, 9.036], [3.883, 5.871, 6.856], [1.753, 7.31, 6.138], [0.895, 5.91, 11.309], [4.614, 1.048, 13.963], [3.073, 0.225, 10.709], [9.83, 2.774, 5.835], [2.514, 5.866, 5.96], [5.71, 3.415, 8.308], [3.658, 6.031, 15.131], [0.388, 2.931, 11.297], [7.04, 8.724, 6.134], [5.822, 4.717, 10.748], [8.422, 0.636, 11.96], [8.46, 1.379, 8.316], [5.607, 3.282, 9.953], [3.139, 0.851, 13.224], [4.424, 7.41, 6.88], [8.562, 7.226, 11.453], [5.634, 8.903, 5.33], [5.921, 5.703, 12.039], [7.213, 1.755, 12.08], [9.16, 6.843, 7.673], [8.917, 5.226, 5.623], [2.973, 1.65, 9.956], [7.976, 7.262, 9.952], [3.354, 1.25, 6.812], [6.888, 8.104, 7.656], [0.972, 4.366, 11.717], [7.098, 3.296, 6.039], [4.581, 2.198, 6.3], [8.854, 0.055, 7.466], [8.609, 1.742, 14.772], [5.874, 1.246, 12.917], [1.863, 7.658, 7.757], [7.335, 6.505, 12.244], [5.677, 4.896, 13.45], [2.409, 10.343, 12.147], [8.114, 7.74, 5.388], [10.023, 1.017, 24.523], [7.746, 1.002, 19.099], [8.872, 4.656, 20.836], [7.214, 1.015, 24.573], [10.024, 4.519, 24.521], [0.96, 7.842, 20.458], [2.284, 2.766, 22.762], [4.78, 8.016, 24.524], [6.289, 3.028, 18.593], [0.982, 4.566, 20.629], [2.478, 8.127, 19.107], [0.818, 9.764, 24.15], [8.805, 2.793, 19.18], [5.097, 2.806, 20.423], [4.774, 1.022, 24.519], [6.447, 6.342, 18.88], [8.652, 1.017, 23.05], [5.771, 4.417, 16.265], [4.815, 6.265, 22.564], [3.728, 9.755, 18.975], [10.03, 8.018, 24.524], [6.205, 4.524, 20.636], [3.656, 4.446, 20.811], [4.771, 4.52, 24.525], [7.213, 4.515, 24.574], [4.809, 2.773, 22.564], [7.653, 4.524, 19.086], [6.068, 6.266, 24.15], [7.595, 8.028, 19.414], [3.403, 4.517, 23.048], [10.324, 2.746, 20.469], [10.293, 6.218, 20.487], [5.006, 6.256, 20.408], [7.534, 2.766, 22.761], [0.821, 6.266, 24.146], [10.466, 2.296, 12.729], [10.55, -0.582, 16.648], [8.939, 0.963, 20.894], [0.923, 1.023, 20.753], [10.06, 2.765, 22.567], [2.375, 4.418, 19.106], [2.337, 0.984, 19.232], [8.651, 4.517, 23.05], [5.05, 9.786, 20.457], [10.063, 9.765, 22.566], [1.965, 4.517, 24.571], [8.992, 6.527, 18.894], [10.301, 9.754, 20.47], [1.964, 1.015, 24.577], [7.22, 8.018, 24.576], [7.538, 9.765, 22.758], [6.064, 2.767, 24.148], [2.819, 3.904, 16.878], [6.181, 8.028, 20.813], [7.539, 6.268, 22.763], [6.071, 9.765, 24.148], [2.288, 9.767, 22.762], [4.814, 9.763, 22.567], [1.22, 9.8, 19.035], [10.064, 6.268, 22.564], [0.753, 10.276, 12.065], [3.407, 8.018, 23.05], [3.4, 1.017, 23.051], [3.662, 1.04, 20.883], [3.76, 2.724, 18.849], [2.29, 6.268, 22.756], [0.865, 5.848, 18.416], [0.814, 2.765, 24.15], [0.595, 2.876, 15.277], [8.656, 8.017, 23.051], [1.971, 8.015, 24.573], [3.678, 8.032, 20.871], [8.931, 7.978, 20.976], [4.41, 2.281, 14.996], [2.514, 0.768, 17.092], [5.461, 5.872, 15.118], [8.869, 4.712, 17.146], [2.294, 8.325, 17.04], [1.207, 2.719, 18.936], [4.763, 2.781, 16.94], [8.863, 9.681, 19.061], [0.776, 5.558, 15.629], [1.818, 9.861, 16.059], [3.491, 6.251, 18.978], [9.346, 3.224, 14.021], [4.897, -0.308, 14.839], [7.198, 9.245, 16.054], [7.837, 3.117, 12.724], [10.026, 6.16, 17.046], [9.598, 9.857, 14.045], [6.17, 1.052, 20.459], [1.995, 4.154, 15.171], [5.461, 9.642, 16.658], [8.163, 1.134, 17.233], [8.816, -0.001, 15.818], [6.361, 9.556, 18.736]]}, "run_times": ["melt and quench of 2 cells with the learned potential PET-MAD, 64 runs (168 atoms): 2,189 to 7,628 s each on 4 vCPUs (AMD EPYC, Intel Xeon).", "r²SCAN relaxation, 128 runs (168 atoms): 124 to 956 s each on 16 vCPUs (AMD EPYC, Intel Xeon).", "HSE06 single point, 3 runs (168 atoms): 392 to 545 s each on 16 vCPUs (AMD EPYC)."]}